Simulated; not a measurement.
{"formula": "Ni15PdGe4", "space_group": "P4/mmm", "property": "Bader charges", "method": {"name": "r²SCAN, with Bader's analysis of the density", "program": "our DFT code", "known_error": "In our tests on over 100 crystals, our DFT code's and VASP's mean charges of an element differed by 0.01 e in the median, and by about 0.3 e at most, in perchlorates, where our DFT code's match a calculation with all the electrons."}, "notes": ["Sites are numbered by element in the order of the structure's list, and are given only where an element's atoms differ by 0.05 e or more.", "A Bader charge is not an oxidation state: in a salt it's usually smaller, and in an alloy it also counts how the atoms share the space.", "Our own script averages the atoms' charges, and gives any maximum of the density on a bond between two like atoms of a non-metal or metalloid to those atoms.", "Electrons between the atoms, as in an electride, count as an atom's unless the density has a maximum there.", "The remaining notes are on the crystal's structure and ground state.", "r²SCAN can give a metal moments that are too large, or that the real one lacks, and can choose the wrong order."], "caution": "The crystal's structure or ground state is in some doubt; see the notes after the results.", "values": {"mean_charges_e": {"Ni": -0.03, "Pd": -0.37, "Ge": 0.21}, "charges_of_unlike_sites_e": {"Ni1": 0.12, "Ni2": -0.08, "Ni3": -0.05, "Ni4": -0.07, "Ni5": 0.02, "Ni6": -0.07}, "mean_basin_volumes_Å3": {"Ni": 10.6, "Pd": 14.4, "Ge": 12.4}}, "structure": {"cell": {"a": 3.556, "c": 17.69}, "sites": [["Ni", "1a", 0, 0, 0], ["Ni", "2e", 0, 0.5, 0.5], ["Ni", "2g", 0, 0, 0.203], ["Ni", "2g", 0, 0, 0.4008], ["Ni", "4i", 0, 0.5, 0.104], ["Ni", "4i", 0, 0.5, 0.3012], ["Pd", "1c", 0.5, 0.5, 0], ["Ge", "2h", 0.5, 0.5, 0.2013], ["Ge", "2h", 0.5, 0.5, 0.4008]], "relaxed_in": "r²SCAN", "starting_structure": "a calculated one from the Alexandria database"}, "ground_state": {"method": "r²SCAN", "program": "our DFT code", "energy_above_hull_meV_per_atom": 47, "magnetic_order": "ferromagnetic", "kind_of_order_is_decided_in_this_method": false}, "notes_on_the_results": {"notes": ["The remaining notes are on the crystal's structure and ground state.", "The magnetic order is undecided, since the lowest states are too close to rank with confidence."]}, "run_times": {"this_property": ["Our DFT code, r²SCAN single point with Bader charges (20 atoms, 968 k-points, spin-polarised): 8.3 min on 16 vCPUs (Intel Xeon)."]}}